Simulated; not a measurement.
{"formula": "Ba2V(BO3)2", "space_group": "C2/m", "property": "altermagnetism and spin splitting", "method": {"name": "r²SCAN+U (U = 1 eV on V)", "program": "dft", "known_error": "Its classing of a given order agreed with a second analysis for all 137 antiferromagnets in our tests, so it is as sure as the calculated order and structure."}, "notes": ["These values belong to the calculated collinear order, which may well not be the real one, and another order would have others.", "The remaining notes are on the crystal's structure and ground state.", "In our tests on oxides, the gap in r²SCAN with a U missed measured ones by 0.5 eV on average, and was about as often too wide as too narrow.", "r²SCAN+U can choose the wrong magnetic order, or give one to a crystal that really has none."], "caution": "The crystal's structure or ground state is in some doubt; see the notes after the results.", "structure": {"cell": {"a": 9.407, "b": 5.352, "c": 6.343, "beta": 118.47}, "sites": [["Ba", "4i", 0.2168, 0, 0.6785], ["V", "2a", 0, 0, 0], ["B", "4i", 0.4232, 0, 0.2323], ["O", "4i", 0.2654, 0, 0.1912], ["O", "8j", 0.0033, 0.2767, 0.2511]], "relaxed_in": "r²SCAN+U (U = 1 eV on V)", "starting_structure": "a calculated one from the Open Quantum Materials Database"}, "values": {"is_altermagnet": false, "largest_spin_moment_within_a_sphere_μB": 2.28}, "ground_state": {"method": "r²SCAN+U", "program": "dft", "energy_above_hull_meV_per_atom": 0, "magnetic_order": "antiferromagnetic"}, "notes_on_the_results": {"notes": ["In the calculated order, spins are opposed in all of the V–V pairs at 5.35 Å and in half at 5.41 Å. The real crystal's pattern can be another.", "It isn't an altermagnet, since a translation takes one spin's atoms to the other's, which makes the two spins' bands the same at every k-point. None of the orders that were searched is one.", "The remaining notes are on the crystal's structure and ground state.", "The lowest calculated mixture of competing phases rests on the fitted energy of V, with which that metal's compounds are usually off by 0.1 eV for each of its atoms, and seldom by over 0.3. Alloys and other metal-rich compounds of V are left out in r²SCAN+U, and one of them might lower the mixture."]}}